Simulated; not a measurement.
{"material": "amorphous Si₆₉Zr₁₈Al₁₃ oxynitride with 58% N", "nominal_atomic_percent": {"Al": 5.2, "N": 34.8, "O": 25.2, "Si": 27.6, "Zr": 7.2}, "how_its_cells_were_made": "The learned potential PET-MAD-S 1.6 cooled 6 melts of about 98 atoms (starting temperature 3700 to 4300 K) at 82 to 95 K/ps, with its pressure corrected to DFT's, to 45% of their starting temperature, and then to 300 K in a few ps. VASP, in r²SCAN+rVV10 without spin, then relaxed each glass's atoms and volume at 0 K. Springs kept the hot anions from pairing. So fast a quench leaves more disorder than a real glass has, and the composition may really crystallise or unmix.", "cell": "Number 2 of 6. One cell's values scatter about the glass's.", "atoms_in_the_cell": {"Al": 5, "N": 33, "O": 24, "Si": 26, "Zr": 7}, "structure": {"method": "A learned potential's quench, last relaxed in r²SCAN+rVV10 by our DFT code.", "cubic_cell_side_angstrom": 10.351, "positions_angstrom": {"Al": [[0.34, 3.6, 7.62], [2.75, 6.93, 7.99], [3.51, 1.27, 5.26], [4.68, 5.92, 5.85], [2.41, 1.56, 1.02]], "N": [[9.97, 7.31, 6.35], [1.57, 5.6, 8.71], [7.15, 6.78, 3.02], [1.41, 0.22, 7.95], [9.67, 0.53, 9.99], [8.39, 8.23, 0.65], [3.53, 4.47, 9.97], [2.0, 1.36, 2.86], [8.79, 5.63, 4.42], [2.09, 3.0, 8.14], [4.9, 7.79, 5.86], [4.17, 1.91, 0.66], [7.81, 8.1, 5.44], [0.9, 2.69, 0.95], [0.55, 8.38, 10.1], [6.78, 2.22, 6.09], [4.02, 5.44, 7.53], [3.68, 7.64, 9.49], [2.23, 6.15, 1.67], [8.33, 2.82, 0.78], [4.01, 9.92, 2.02], [4.18, 1.29, 7.06], [2.35, 7.37, 6.24], [4.59, 2.34, 4.27], [9.81, 2.0, 7.08], [5.53, 7.97, 1.22], [10.08, 10.03, 5.5], [6.35, 3.96, 3.59], [9.5, 1.09, 2.42], [0.41, 4.81, 6.11], [3.56, 7.69, 3.45], [3.13, 9.91, 4.72], [3.76, 5.17, 4.31]], "O": [[9.97, 3.56, 9.34], [8.8, 3.2, 4.96], [6.75, 0.63, 1.13], [6.35, 8.1, 9.03], [5.05, 10.09, 9.9], [1.25, 6.32, 4.14], [4.33, 4.13, 1.97], [7.01, 5.9, 0.46], [9.88, 5.85, 0.6], [1.86, 1.59, 5.98], [8.42, 4.02, 7.45], [5.94, 9.13, 3.77], [9.45, 8.26, 3.22], [8.71, 9.2, 7.79], [0.38, 3.6, 3.43], [6.2, 10.06, 6.28], [8.96, 6.46, 8.79], [6.47, 5.62, 5.55], [5.97, 3.85, 10.04], [7.14, 1.53, 3.39], [1.47, 9.13, 2.45], [1.98, 0.08, 0.16], [6.76, 1.05, 8.44], [6.77, 5.53, 8.17]], "Si": [[9.79, 2.25, 0.07], [5.06, 0.54, 0.97], [9.94, 4.33, 4.67], [9.55, 7.23, 10.1], [7.89, 1.65, 1.96], [4.86, 8.55, 2.71], [3.4, 8.29, 5.2], [2.6, 10.16, 3.14], [6.32, 2.44, 4.44], [0.52, 2.17, 2.63], [5.07, 8.49, 9.92], [0.43, 0.74, 6.51], [7.1, 7.24, 1.37], [4.58, 3.51, 0.5], [7.09, 5.35, 4.03], [0.96, 6.48, 5.78], [5.88, 1.1, 7.06], [8.47, 7.32, 4.02], [0.78, 10.07, 9.45], [8.4, 2.67, 6.46], [2.88, 4.46, 8.4], [2.71, 6.18, 3.35], [2.58, 1.49, 7.58], [6.2, 8.74, 5.36], [9.26, 8.84, 6.24], [4.59, 3.91, 3.55]], "Zr": [[8.33, 6.03, 6.79], [2.39, 8.01, 0.9], [5.25, 5.8, 9.28], [8.02, 4.5, 9.69], [1.32, 4.83, 0.3], [7.68, 9.85, 9.27], [9.89, 9.5, 1.78]]}}, "density": {"method": "The volume that VASP's r²SCAN+rVV10 gave after the learned potential's quench.", "known_error": "It was 4% from the measured density (root mean square) in 45 oxide glasses and dense films.", "g_per_cm3": 3.52}, "thermal_conductivity": {"method": "Calculated by the harmonic theory of Allen and Feldman, in r²SCAN+rVV10 without spin, by our plane-wave PAW DFT code. That relaxed the cell's atoms again at its volume, to 0.003 eV/Å, and found its force constants by perturbation theory, at 500 eV and Γ. They were interpolated to 4×4×4 wavevectors, with the long-ranged forces of the Born charges. A mode's diffusivity sums its couplings to the others by the heat flux, and we gave that sum's delta function a Gaussian's standard deviation of 1.7 meV, which is four spacings of the lower half of the modes. The modes have Bose–Einstein statistics, and the structure is frozen at every temperature. Anharmonicity, the long free paths of sound waves, any electrons' heat and a film's interfaces are left out.", "known_error": "It usually reads low, and it failed its check on films. For about 55 bulk oxide glasses at room temperature, it gave a median 0.8 of the measured value, and 0.65 to 1.1 for eight in ten. About a quarter of those were measured as diffusivities, which we multiplied by our own heat capacities. For 19 oxide and nitride films the median was 0.8 too, but that range was 0.5 to 1.6, and it predicted the changes between one laboratory's films no better than assuming none. In–Zn and In–Ga–Zn oxides read 0.45 to 0.75, and no oxide of Hf or Zr could be checked. Other temperatures are nearly unchecked, and the cold values can be much lower still, as Si₃N₄'s was at 100 K.", "at_300_k_w_per_m_k": 1.07, "along_x_y_and_z_at_300_k_w_per_m_k": [1.18, 1.03, 0.99], "by_temperature_w_per_m_k": {"100 K": 0.434, "150 K": 0.663, "200 K": 0.837, "250 K": 0.967, "300 K": 1.07, "400 K": 1.2, "500 K": 1.28, "600 K": 1.33}}, "dielectric_response": {"method": "Perturbation theory in r²SCAN+rVV10 by our DFT code, on a shifted 2×2×2 mesh, with the ions' part from the harmonic modes at Γ. One soft mode can dominate that part in a cell.", "known_error": "These weren't themselves checked against measurements. In 356 oxide cells both constants were a median 2% above those of a method in VASP, whose static constant erred by about 25% against measured oxides. That one was 1.6 to 1.8 times too high for five of nine films with much La or Zr, and only 0.4 to 0.6 of the four highest measured constants, those of Nb₂O₅, SrTa₂O₆, LaLuO₃ and a bismuth borate.", "electronic_dielectric_constant": 4.04, "static_dielectric_constant": 11.7, "mean_born_charges_e": {"Al": 2.84, "N": -2.45, "O": -2.18, "Si": 3.3, "Zr": 4.73}}, "run_times": ["r²SCAN+rVV10 relaxation, perturbation theory with a field and Allen–Feldman sums in our DFT code (95 atoms): 387 s on 16 vCPUs (AMD EPYC)."]}